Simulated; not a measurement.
{"formula": "FeSn(PO4)2", "space_group": "P2_1/m", "property": "relaxed structure and formation energy", "method": {"name": "r²SCAN+U (U = 2.5 eV on Fe)", "program": "dft", "known_error": "On oxides and halides with a U in our tests, it missed measured formation enthalpies by 0.03 eV per atom and volumes by 1% on average. Its competing phases and elements may have used any of our builds. Put on one zero, their energies agreed within 0.13 meV per atom in nine of ten, but about one magnetic run in fifty ended in another state."}, "notes": ["The values with spin–orbit coupling rest on a further run, with no atom moved and the spins started along c. All the others leave it out.", "The hull is built from a list of measured and predicted phases of these elements, in the same method. Most of those were relaxed by a learned potential and then loosely by DFT, which in a few left the potential's cell as it was.", "The energies of the metals with a U, and of O₂, F₂ and Cl₂, each have a shift that is fitted to measured formation enthalpies.", "A label such as P1 counts that element's sites, in the structure's order.", "The formation energy is relative to Fe's fitted energy, grey Sn, black P (measured enthalpies usually start from red P or else from white P, which lies higher) and O₂'s fitted energy.", "Its gap is called direct or indirect in the zone of the magnetic cell, which is twice as large as the crystal's primitive cell and folds its bands.", "In our tests on oxides, the gap in r²SCAN with a U missed measured ones by 0.5 eV on average, and was about as often too wide as too narrow.", "r²SCAN+U can choose the wrong magnetic order, or give one to a crystal that really has none."], "caution": "Some of these results are doubtful; see the notes after them.", "structure": {"cell": {"a": 4.945, "b": 5.937, "c": 9.886, "beta": 91.1}, "sites": [["Fe", "2e", 0.0696, 0.25, 0.2262], ["Sn", "2e", 0.4319, 0.25, 0.7233], ["P", "2e", 0.6102, 0.25, 0.4117], ["P", "2e", 0.865, 0.25, 0.9091], ["O", "2e", 0.1643, 0.25, 0.8717], ["O", "2e", 0.3093, 0.25, 0.3898], ["O", "2e", 0.6823, 0.25, 0.5637], ["O", "2e", 0.8418, 0.25, 0.0598], ["O", "4f", 0.2911, 0.5503, 0.1618], ["O", "4f", 0.2476, 0.5443, 0.6567]], "relaxed_in": "r²SCAN+U (U = 2.5 eV on Fe)", "before_relaxation": {"source": "a calculated one from the Materials Project", "space_group": "P2_1/m", "cell": {"a": 4.988, "b": 6.084, "c": 10.144, "beta": 90.13}, "sites": [["Fe", "2e", 0.0534, 0.25, 0.2239], ["Sn", "2e", 0.468, 0.25, 0.7215], ["P", "2e", 0.5805, 0.25, 0.4048], ["P", "2e", 0.9074, 0.25, 0.9031], ["O", "2e", 0.2138, 0.25, 0.8779], ["O", "2e", 0.2792, 0.25, 0.3951], ["O", "2e", 0.6794, 0.25, 0.5506], ["O", "2e", 0.8506, 0.25, 0.0483], ["O", "4f", 0.2372, 0.5547, 0.1738], ["O", "4f", 0.2814, 0.5489, 0.668]]}}, "values": {"formation_energy_eV_per_atom": -2.215, "energy_above_hull_meV_per_atom": 29, "band_gap_eV": 1.69, "gap_is_direct": true, "least_direct_gap_eV": 1.69, "density_g_per_cm3": 4.17, "volume_Å3_per_atom": 12.09, "magnetic_order": "antiferromagnetic", "kind_of_order_is_decided_in_this_method": true, "net_moment_μB_per_formula_unit": 0.0, "formation_energy_with_spin_orbit_eV_per_atom": -2.212, "band_gap_with_spin_orbit_eV": 1.7, "dimensions_of_bonding": 3, "is_polar": false, "nearest_neighbours_Å": {"P–O": 1.5, "Fe–O": 1.98, "Sn–O": 1.99}, "neighbours": {"Fe": "6 O at 1.98 to 2.32 Å [FeO₆ octahedron, uneven bonds, angles 64 to 109°]", "Sn": "6 O at 1.99 to 2.12 Å [SnO₆ octahedron, angles 68 to 115°]", "P1 and P2": "4 O at 1.50 to 1.57 Å", "O1 and O3": "1 P at 1.53 to 1.54 Å and 1 Sn at 1.99 to 2.02 Å (P–O–Sn 129 to 147°)", "O2 and O4": "1 P at 1.50 Å and 1 Fe at 1.98 to 1.99 Å (P–O–Fe 134 to 141°)", "O5 and O6": "1 P at 1.57 Å, 1 Sn at 2.07 to 2.12 Å and 1 Fe at 2.19 to 2.32 Å"}, "shortest_distances_of_other_pairs_Å": {"Fe–Sn": 3.88}, "lowest_mixture_of_other_formulas": [{"formula": "Fe2P2O7", "space_group": "P2_1/c", "share_of_atoms": 0.458, "formation_energy_eV_per_atom": -2.231, "structure_is_from": "the Materials Project"}, {"formula": "SnP2O7", "space_group": "P-1", "share_of_atoms": 0.417, "formation_energy_eV_per_atom": -2.341, "structure_is_from": "the Materials Project"}, {"formula": "SnO2", "space_group": "P4_2/mnm", "share_of_atoms": 0.125, "formation_energy_eV_per_atom": -1.968, "structure_is_from": "the Materials Project"}], "energy_above_that_mixture_meV_per_atom": 29}, "notes_on_the_results": {"notes": ["DFT reaches this structure both by itself and after a learned potential has taken the relaxation's first steps. No distortion of lower symmetry was looked for, except any that an order of spins or orbitals brings, so the crystal may be unstable against one.", "Through its 6 O, Fe shares an edge with 1 P, and corners with 4 Sn and 4 P. Through its 6 O, Sn shares an edge with 1 P, and corners with 4 Fe and 4 P. Through its 4 O, P1 shares an edge with 1 Fe, and corners with 1 Fe and 3 Sn. Through its 4 O, P2 shares an edge with 1 Sn, and corners with 3 Fe and 1 Sn.", "No other structure of this formula was found to lie lower.", "Occupations of the d shells' natural orbitals, out of 1 for each spin, with U = 2.5 eV on Fe: Fe, majority 1.00 × 4, 0.99 and minority 0.99, 0.12, 0.05, 0.04, 0.03.", "The electrons with a U may settle in several states, and this is the lowest that a search found in this cell."]}, "run_times": {"relaxation_and_ground_state": ["The learned potential PET-OMat, first guess at the structure, which DFT may not use (24 atoms): 11 s on 4 vCPUs (Intel Xeon).", "r²SCAN+U single point, 12 runs: from 11 s (24 atoms, 24 k-points, spin-polarised, light settings) to 53 s (24 atoms, 36 k-points, spin-polarised) on 4 vCPUs, summing to 5.4 min.", "r²SCAN+U single point, 10 runs (spin-polarised): from 8 s (48 atoms, 12 k-points, light settings) to 53 s (24 atoms, 128 k-points) on 16 vCPUs (AMD EPYC), summing to 2.6 min.", "r²SCAN+U single point (48 atoms, 64 k-points, spin-polarised): 5 s on one H100 GPU.", "r²SCAN+U search for the lowest filling of the orbitals, 3 runs (spin-polarised, light settings): from 36 s (48 atoms, 9 k-points) to 7.5 min (24 atoms, 8 k-points) on 4 vCPUs (Intel Xeon), summing to 9.6 min.", "r²SCAN+U relaxation, 2 runs (24 atoms, spin-polarised, 7 steps): 46 s (36 k-points) and 53 s (24 k-points) on 4 vCPUs (Intel Xeon 6975P-C).", "r²SCAN+U single point with band energies, 2 runs (48 atoms, spin-polarised): 16 s (16 k-points, bands at 11 k-points) and 3.5 min (64 k-points, bands at 88 k-points) on 16 vCPUs.", "r²SCAN+U single point with band energies (48 atoms, 64 k-points, bands at 7 k-points, spin-polarised): 4 s on one H100 GPU.", "r²SCAN+U+SOC single point with band energies (48 atoms, 16 k-points, bands at 11 k-points): 11 min on 16 vCPUs (AMD EPYC).", "Together these used 5.8 vCPU-hours and 9 s of an H100."]}}